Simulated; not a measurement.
{"formula": "LiBiF4", "space_group": "I4_1/a", "property": "Bader charges", "method": {"name": "r²SCAN, with Bader's analysis of the density", "program": "our DFT code", "known_error": "In our tests on over 100 crystals, our DFT code's and VASP's mean charges of an element differed by 0.01 e in the median, and by about 0.3 e at most, in perchlorates, where our DFT code's match a calculation with all the electrons."}, "notes": ["A Bader charge is not an oxidation state: in a salt it's usually smaller, and in an alloy it also counts how the atoms share the space.", "Our own script averages the atoms' charges, and gives any maximum of the density on a bond between two like atoms of a non-metal or metalloid to those atoms.", "The values leave out spin–orbit coupling.", "The remaining notes are on the crystal's structure and ground state.", "Without spin–orbit coupling, the gap in r²SCAN of a compound of Pb, Bi or Po can be far wider than the real one, as it is in PbTe and Bi₂Te₃.", "With spin–orbit coupling a gap in r²SCAN is usually too narrow, so it needn't be nearer the real one than the gap without."], "caution": "The crystal's structure or ground state is in some doubt; see the notes after the results.", "structure": {"origin_choice": 2, "cell": {"a": 5.264, "c": 11.239}, "sites": [["Li", "4a", 0, 0.25, 0.125], ["Bi", "4b", 0, 0.25, 0.625], ["F", "16f", 0.158, 0.0243, 0.795]], "relaxed_in": "r²SCAN", "starting_structure": "a measured one from the Crystallography Open Database"}, "values": {"mean_charges_e": {"Li": 0.92, "Bi": 2.29, "F": -0.8}, "mean_basin_volumes_Å3": {"Li": 3.1, "Bi": 15.8, "F": 14.7}}, "ground_state": {"method": "r²SCAN", "program": "our DFT code", "energy_above_hull_meV_per_atom": 0, "magnetic_order": "none"}, "notes_on_the_results": {"notes": ["The remaining notes are on the crystal's structure and ground state.", "Learned potentials relaxed some other structures of this formula and put them higher, and DFT didn't calculate them, so one may still be lower."]}, "run_times": {"this_property": ["Our DFT code, r²SCAN single point with Bader charges (12 atoms, 245 k-points): 7 s on 4 vCPUs (AMD EPYC)."]}}